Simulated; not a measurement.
{"formula": "Fr2Pu2O7", "space_group": "C2/m", "property": "band gap", "method": {"name": "HSE06, without phonons or spin–orbit coupling", "program": "dft", "known_error": "We have no test on such magnets, and in our tests on four magnetic dioxides of actinides HSE06 missed the measured gap by 0.3 eV on average."}, "notes": ["Spin–orbit coupling, which is left out, splits a partly filled f shell, and may change this gap markedly.", "The remaining notes are on the crystal's structure and ground state.", "Nearly all the compounds of Fr from which the hull is built are copies of like elements' compounds, so a missing competing phase is likelier than usual.", "A partly filled 5f shell has several states in r²SCAN, and a calculation can end in one that is up to 0.1 eV per atom above the lowest, with another gap and another ranking of the magnetic orders.", "r²SCAN puts the filled 5f levels of plutonium too high and the empty ones too low, so the real gap may be much wider than r²SCAN's, as it was by 1.5 to 2 eV in our tests of three dioxides.", "r²SCAN can choose the wrong magnetic order, or give one to a crystal that really has none."], "caution": "The crystal's structure or ground state is in some doubt; see the notes after the results.", "values": {"band_gap_eV": 2.32, "gap_type": "direct", "valence_top_at": "Γ", "conduction_bottom_at": "Γ", "least_direct_gap_eV": 2.32, "band_gap_with_spin_orbit_eV": null}, "structure": {"cell": {"a": 14.293, "b": 4.412, "c": 7.614, "beta": 114.18}, "sites": [["Fr", "4i", 0.4046, 0, 0.6162], ["Pu", "4i", 0.1509, 0, 0.9918], ["O", "2a", 0, 0, 0], ["O", "4i", 0.0931, 0, 0.7309], ["O", "4i", 0.2066, 0, 0.2525], ["O", "4i", 0.3119, 0, 0.0025]], "relaxed_in": "r²SCAN", "starting_structure": "a guess, made by putting other elements into another crystal's structure, with its cell estimated from like compounds, by learned potentials and a fit to DFT's volumes"}, "ground_state": {"method": "r²SCAN", "program": "dft", "energy_above_hull_meV_per_atom": 0, "band_gap_eV": 0.68, "band_gap_with_spin_orbit_eV": 0.56, "magnetic_order": "ferromagnetic", "kind_of_order_is_decided_in_this_method": false}, "notes_on_the_results": {"notes": ["Both edges belong to the majority spin.", "HSE06 with spin–orbit coupling isn't set up here for magnets. The change that the coupling makes in r²SCAN would leave a gap of 2.20 eV, but what it does to this partly filled shell there needn't hold in HSE06.", "The remaining notes are on the crystal's structure and ground state.", "The ground state's moments on plutonium are the spins alone, without the orbital moments that spin–orbit coupling brings. The real moments on plutonium, and their order, may be quite different, or they may vanish.", "The magnetic order is undecided, since an order that lay near or below parallel spins in rougher runs has no final run on this structure.", "The gap depends on the magnetic order: on the k-points of the final runs in r²SCAN, an order with opposed spins at +13.0 meV per Pu has a gap about 0.4 eV wider than the given order's.", "A distortion to a lower symmetry strains the crystal by up to 0.3% and shifts atoms by up to 0.03 Å, which is averaged out in the structure that is given."]}, "run_times": {"this_property": ["HSE06 single point with band energies, 2 runs (11 atoms, 45 k-points, bands at 8 k-points, spin-polarised): 5.7 to 7.2 min each on 32 vCPUs.", "PBEsol+U single point, 2 runs (11 atoms, 12 k-points, spin-polarised): 12 s to 2.5 min each on 4 vCPUs (Intel Xeon).", "PBEsol+U search for the lowest filling of the orbitals (11 atoms, 12 k-points, spin-polarised, light settings): 2.5 min on 4 vCPUs (Intel Xeon).", "Together these used 7.2 vCPU-hours."]}}